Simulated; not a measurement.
{"formula": "Tl3Mn2CrSe6", "space_group": "C2/m", "property": "magnetic ground state among collinear orders", "method": {"name": "r²SCAN", "program": "dft", "known_error": "On metals of V to Ni other than oxides and halides in our tests, it told rightly whether a magnet has a net moment or is an antiferromagnet in 82 of 96, made strong magnets' net moments 14% too large on average, and gave moments to 13 of 22 that have no magnetic order. Its competing phases and elements may have used any of our builds. Put on one zero, their energies agreed within 0.13 meV per atom in nine of ten, but about one magnetic run in fifty ended in another state."}, "notes": ["The moments are spins alone, and a site's is that within a sphere whose radius is about 0.4 of its atom's shortest bond.", "A label such as Se1 counts that element's sites, in the structure's order.", "The values with spin–orbit coupling rest on a further run, with no atom moved and the spins started along c. All the others leave it out.", "The polarisation is averaged over about 0.1 eV.", "Moments that are too large can reverse the polarisation's sign, as they do in iron.", "In our tests r²SCAN made most magnetic metals' net moments too large, a few by over half. A weak moment can be several times too large, and even a large one may not be real.", "Without a U, r²SCAN can turn an insulating sulfide or selenide with moments into a metal, as r²SCAN did GaV₄S₈ in our tests, though most such metals had no gap in HSE06 either."], "caution": "Some of these results are doubtful; see the notes after them.", "structure": {"cell": {"a": 6.655, "b": 11.556, "c": 7.733, "beta": 106.53}, "sites": [["Tl", "2a", 0, 0, 0], ["Tl", "4g", 0, 0.3335, 0], ["Mn", "4h", 0, 0.1664, 0.5], ["Cr", "2d", 0, 0.5, 0.5], ["Se", "4i", 0.2354, 0, 0.687], ["Se", "8j", 0.226, 0.3362, 0.6843]], "relaxed_in": "r²SCAN", "starting_structure": "a calculated one from the Alexandria database"}, "values": {"magnetic_order": "ferromagnetic", "kind_of_order_is_decided_in_this_method": true, "net_moment_μB_per_formula_unit": 11.17, "magnetisation_T": 0.46, "site_moments_μB": {"Mn": 4.07, "Cr": 3.03, "Se1": -0.1, "Se2": -0.12}, "spin_polarisation_at_fermi_level_percent": 88, "with_spin_orbit": {"sizes_of_spin_moments_μB": {"Mn": 4.07, "Cr": 3.03}, "net_spin_moment_μB_per_formula_unit": 11.18}, "without_it_on_the_same_k_points": {"sizes_of_spin_moments_μB": {"Mn": 4.07, "Cr": 3.02}, "net_spin_moment_μB_per_formula_unit": 11.17}, "list_of_orders": [{"order": "parallel spins", "energy_meV_per_magnetic_atom": 0}, {"order": "spins opposed in none of the Cr–Mn pairs at 3.84 Å, none of the Mn–Mn pairs at 3.85 Å and half at 7.73 Å", "energy_meV_per_magnetic_atom": 31}, {"order": "spins opposed in half of the Cr–Mn pairs at 3.84 Å, 2/3 of the Mn–Mn pairs at 3.85 Å and all at 7.73 Å", "energy_meV_per_magnetic_atom": 59}, {"order": "Cr opposed to Mn (spins opposed in all of the Cr–Mn pairs at 3.84 Å, none of the Mn–Mn pairs at 3.85 Å and none at 7.73 Å)", "energy_meV_per_magnetic_atom": 71}]}, "ground_state": {"method": "r²SCAN", "program": "dft", "energy_above_hull_meV_per_atom": 12}, "notes_on_the_results": {"notes": ["By their coarse meshes of k-points, the list's energies can be several meV off.", "This is the lowest state found from 15 collinear starts. The list's distances and energies, per Mn or Cr atom, are from rougher runs with fewer k-points, on the structure relaxed from parallel spins. With the two compared states relaxed and with the full k-points, the best other state of short period (spins opposed in half of the Cr–Mn pairs at 3.84 Å, 2/3 of Mn–Mn at 3.85 Å and all at 7.73 Å) lies 54 meV per Mn or Cr atom higher. An order that turns over less often, as with two layers up and two down, or unevenly, as with one spin in four, lies closer to parallel spins, at +29 meV per Mn or Cr atom with the full k-points, but isn't counted as the best other state. The list leaves out further states, from +64 up."]}}